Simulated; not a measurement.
{"formula": "HfTi2Si", "space_group": "Cmcm", "property": "plasma frequency and Fermi velocity", "method": {"name": "r²SCAN", "program": "The DFT code and BoltzTraP2 26.3.1", "known_error": "In our tests on 28 metals, its plasma frequencies missed the measured ones by 13% in the median and were mostly too high, most of all in the magnets Fe and FeSn, at 1.7 and 2.6 times the measured."}, "notes": ["BoltzTraP2 interpolated the bands from 258 irreducible k-points. The sums over the Fermi surface are at 300 K, without spin–orbit coupling. The plasma frequency is Drude's, unscreened. All electrons are taken to have one mean free path λ, which isn't calculated. Correlations that make electrons heavier are left out."], "structure": {"cell": {"a": 3.451, "b": 10.126, "c": 7.963}, "sites": [["Hf", "4c", 0, 0.0559, 0.25], ["Ti", "8f", 0, 0.3609, 0.0415], ["Si", "4c", 0, 0.7667, 0.25]], "relaxed_in": "r²SCAN", "starting_structure": "a calculated one from the Alexandria database"}, "values": {"plasma_frequency_eV": 3.26, "rms_fermi_velocity_1e5_m_per_s": 2.9, "resistivity_times_mean_free_path_1e-16_ohm_m2": 13.8, "lowest_plasma_frequency_eV": 1.92, "highest_plasma_frequency_eV": 4.19, "resistivity_times_mean_free_path_along_best_axis_1e-16_ohm_m2": 8.28, "resistivity_times_mean_free_path_along_worst_axis_1e-16_ohm_m2": 35.0}, "ground_state": {"method": "r²SCAN", "program": "dft", "energy_above_hull_meV_per_atom": 63, "magnetic_order": "none"}, "notes_on_the_results": {"notes": ["The plasma frequency is 4.19 eV along a, 3.25 along c and 1.92 along b, with a root mean square of 3.26. On their own k-mesh, these sums have 0.84 states per eV and atom at the Fermi level.", "The resistivity times λ is 8.28 × 10⁻¹⁶ Ω m² along a, 14.7 along c and 35.0 along b, with a harmonic mean of 13.8."]}, "run_times": {"this_property": ["r²SCAN single point with band energies (8 atoms, 324 k-points, bands at 120 k-points): 17 s on 4 vCPUs (AMD EPYC).", "r²SCAN single point with band energies, 2 runs (8 atoms, 324 k-points): 13 s (bands at 258 k-points) and 13 s (bands at 320 k-points) on 16 vCPUs (AMD EPYC).", "BoltzTraP2, band interpolation and Boltzmann transport, 2 runs (8 atoms, 6 bands): 3 s (120 irreducible k-points) and 3 s (258 irreducible k-points) on 4 vCPUs (Intel Xeon).", "Together these used 8.5 vCPU-minutes."]}}